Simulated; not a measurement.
{"material": "amorphous SiO₂/largely crystalline HfO₂ with an oxide layer of 75% Mg and 25% Ca", "family": "dipole layers between amorphous silica and largely crystalline hafnia", "design": {"dopant": "Mg", "codopant": "Ca", "share": 25}, "added_cations_1e14_per_cm2": {"Ca": 1.81, "Mg": 5.44}, "method": "Learned potentials made this structure. NEP89 quenched the two films, and PET-MAD relaxed them, and then, with every mass set to 25 u, melted the middle of the stack at 5000 K, held it at 3200 K for 4.5 ps, cooled it to 1400 K in 9 ps and then to 100 K, and relaxed it. r²SCAN at 500 eV (PAW, Γ point, dipole correction) then relaxed it for up to 12 steps, towards 0.12 eV/Å. Atoms tagged 0 stayed where the potentials put them, and those tagged 2 moved as one body. The undoped stacks' and crystalline oxides' values were calculated beforehand in the DFT code, with the same PAW files. A threshold shift is the vacuum step of a blank, which is the same stack with a layer of HfO₂, less this stack's.", "check_against_measurements": "This method missed its check: for six elements, differences between mean shifts were 0.32 V off, where 0.25 was allowed and predicting no change gives 0.44. That supports a large change's direction, and not its size. The other quantities are unchecked. No measured shift was compared for Ca.", "limits": "There is no silicon channel, gate metal or fixed charge, and the layer was put at the interface by hand. The potentials have no explicit long-range electrostatics. PET-MAD's energies favour large dipoles more than r²SCAN's do, so it probably exaggerates differences between layers. The slab's free faces can set its gap. The melt's height is fixed by an assumed volume for each oxide, which the added thickness mostly repeats.", "note": "This is one small glass. Its step scatters from glass to glass by 0.6 to 1.2 V, depending on the layer, so only the mean of many is a prediction. A state's shares are as the DFT code divides it among the atoms, and another division would give other shares.", "zero_of_the_shifts": "The blank only adds HfO₂ to HfO₂, which should shift nothing, yet its vacuum step lies 0.26 ± 0.05 V from that of the stack with no layer, for an unknown cause. So the zero of these shifts is unsure by about that much, and those from the blank were mostly more negative than the measured ones.", "threshold_shift_of_all_cells_V": {"mean": -0.391, "standard_error": 0.074, "cells": 128, "mean_from_the_stack_with_no_layer": -0.126}, "r2SCAN": {"vacuum_step_hafnia_less_silica_eV": -1.146, "slab_gap_eV": 4.325, "highest_filled_state_shares": {"O": 0.94, "Si": 0.0, "Hf": 0.04, "Mg": 0.02, "Ca": 0.0}, "lowest_empty_state_shares": {"O": 0.39, "Si": 0.0, "Hf": 0.61, "Mg": 0.0, "Ca": 0.0}, "threshold_shift_V": -0.476, "largest_force_left_eV_per_angstrom": 0.032, "dopants": {"Ca": {"effective_coordination_number": 4.15, "oxygen_bond_angstrom": 2.369, "share_of_its_oxygens_on_Si": 0.67, "share_of_its_oxygens_on_Hf": 0.67}, "Mg": {"effective_coordination_number": 4.3, "oxygen_bond_angstrom": 2.038, "share_of_its_oxygens_on_Si": 0.48, "share_of_its_oxygens_on_Hf": 0.81}}, "Si_O_Si_bridges": 41, "oxygens_on_one_Si": 15, "O_O_bonds": 0}, "structure_from_the_learned_potentials": {"cell_angstrom": [10.5, 10.5, 28.0], "elements": "O Si O Si O O O Si Si Si Si O O O O O O O Si O O O O O O O O Si Si O O O Si Si Si Si O O O O O Si O Si Si O O Si O O O Si Si Si O O Si O O O O O O O O O O Si Si O O Si O O O O Hf O Hf O Hf O O O O O O O Hf O O O O Hf O Hf Hf Hf Hf Hf O O O O O O O O Hf Hf O O O O O O O O Hf Hf O O Hf O Hf O O Hf O Hf O Hf O O Hf O Hf O Hf Hf O Hf O O Mg Mg Mg Ca O Ca O Mg Mg O O Mg O O O O", "tags": "1110001101110111100011001101110100101100111100011110000000010000010000011221121111111212211212212211222212111121112221121222222221121121221211221111111111111111", "positions_angstrom": [[8.402, 4.696, 13.568], [9.544, 3.91, 12.548], [6.546, 2.738, 9.741], [8.991, 2.382, 6.36], [5.299, 9.043, 7.259], [9.316, 6.219, 5.274], [2.851, 10.202, 12.834], [9.016, 0.95, 11.773], [4.609, 7.704, 7.842], [0.736, 5.246, 10.215], [7.002, 4.03, 10.631], [1.79, 9.987, 9.985], [9.418, 9.768, 7.621], [10.463, 0.205, 11.69], [7.095, 5.374, 9.719], [1.768, 6.555, 10.182], [3.972, 5.279, 9.873], [3.86, 3.095, 8.147], [1.38, 1.75, 6.719], [6.755, 5.609, 5.266], [3.676, 7.263, 11.886], [4.307, 7.759, 9.427], [10.026, 8.776, 5.273], [5.055, 3.831, 6.007], [6.241, 9.286, 14.524], [8.529, 1.148, 10.204], [8.08, 2.36, 7.714], [3.392, 6.816, 10.391], [1.023, 5.35, 14.496], [10.112, 8.696, 9.942], [10.437, 7.407, 7.471], [7.949, 0.087, 12.615], [5.292, 5.45, 5.94], [2.692, 6.386, 6.291], [2.607, 0.759, 9.436], [8.342, 5.941, 8.899], [6.678, 7.134, 12.484], [9.848, 5.619, 9.482], [0.071, 2.704, 6.632], [8.96, 0.892, 5.655], [1.766, 4.104, 9.571], [3.853, 0.827, 12.241], [0.313, 4.631, 11.661], [0.626, 9.419, 10.959], [9.948, 10.167, 6.123], [8.339, 5.241, 7.459], [8.464, 3.611, 5.441], [7.479, 1.599, 9.035], [0.218, 4.0, 13.999], [8.303, 9.738, 18.308], [3.681, 2.108, 13.286], [4.161, 2.634, 6.625], [5.199, 0.071, 7.774], [8.218, 5.172, 5.84], [0.951, 0.298, 6.12], [2.693, 2.35, 5.953], [10.4, 7.28, 5.841], [2.547, 5.174, 7.384], [3.906, 0.121, 8.752], [5.352, 0.264, 12.261], [8.208, 7.57, 8.74], [5.4, 6.366, 7.307], [3.919, 6.022, 5.256], [6.625, 0.3, 8.481], [1.715, 1.569, 8.282], [3.202, 1.507, 10.816], [4.995, 1.237, 6.648], [9.597, 8.398, 8.471], [3.162, 4.442, 8.712], [3.12, 7.67, 7.185], [1.366, 6.71, 5.439], [5.601, 8.034, 15.293], [10.355, 4.212, 17.044], [1.829, 9.668, 22.739], [1.83, 6.17, 22.744], [10.453, 7.979, 17.148], [4.108, 4.251, 18.639], [1.827, 2.668, 22.74], [9.175, 7.996, 18.685], [0.143, 2.672, 19.102], [4.415, 0.936, 18.545], [2.239, 4.7, 18.168], [5.033, 1.543, 16.787], [4.632, 4.619, 14.041], [5.494, 2.746, 19.086], [4.234, 4.42, 20.73], [1.899, 6.22, 13.488], [9.484, 4.426, 20.729], [2.98, 7.919, 22.315], [5.396, 9.694, 19.141], [0.292, 9.638, 19.109], [9.487, 7.918, 20.73], [2.538, 7.487, 17.525], [2.976, 0.919, 22.312], [6.755, 0.921, 20.926], [1.44, 2.833, 17.422], [0.394, 9.668, 21.21], [5.645, 6.17, 21.214], [4.252, 8.118, 18.516], [1.017, 6.132, 17.244], [9.481, 0.925, 20.727], [1.509, 4.42, 20.925], [9.52, 9.672, 22.678], [9.518, 2.673, 22.68], [6.368, 6.544, 15.219], [9.522, 6.17, 22.686], [0.057, 6.116, 19.046], [2.966, 2.369, 18.623], [2.495, 8.203, 13.409], [9.007, 4.327, 18.535], [6.759, 4.422, 20.924], [8.474, 3.856, 11.23], [3.114, 9.916, 18.015], [1.669, 9.33, 15.123], [4.23, 0.92, 20.73], [7.081, 6.17, 22.743], [4.271, 9.671, 22.688], [0.424, 0.875, 17.076], [9.474, 0.825, 18.62], [8.226, 0.921, 22.312], [5.491, 8.032, 16.94], [4.271, 6.168, 22.683], [8.23, 7.919, 22.314], [1.514, 7.92, 20.924], [2.977, 4.418, 22.314], [7.078, 2.672, 22.741], [6.761, 7.919, 20.926], [5.641, 2.671, 21.214], [7.08, 9.669, 22.74], [1.367, 9.445, 17.105], [10.421, 6.171, 15.367], [5.642, 9.669, 21.215], [2.11, 5.041, 15.694], [8.218, 2.376, 18.285], [0.391, 2.67, 21.211], [7.716, 4.428, 16.846], [8.228, 4.421, 22.313], [1.505, 0.919, 20.923], [4.44, 2.827, 15.199], [0.393, 6.171, 21.214], [8.049, 6.338, 18.49], [6.52, 5.5, 13.382], [4.236, 7.926, 20.733], [4.268, 2.67, 22.682], [3.896, 5.794, 15.391], [6.568, 0.712, 13.901], [6.543, 9.048, 12.479], [3.655, 4.096, 12.074], [9.534, 2.235, 12.688], [1.414, 0.988, 14.182], [2.479, 2.255, 15.773], [9.102, 4.655, 15.441], [6.526, 6.008, 17.239], [1.007, 8.419, 12.128], [6.347, 2.364, 14.853], [6.716, 2.695, 17.005], [4.092, 7.674, 14.74], [5.065, 6.147, 18.903], [5.912, 4.277, 11.795], [4.781, 4.379, 16.703]]}, "structure_after_r2SCAN": {"cell_angstrom": [10.5, 10.5, 28.0], "elements": "O Si O Si O O O Si Si Si Si O O O O O O O Si O O O O O O O O Si Si O O O Si Si Si Si O O O O O Si O Si Si O O Si O O O Si Si Si O O Si O O O O O O O O O O Si Si O O Si O O O O Hf O Hf O Hf O O O O O O O Hf O O O O Hf O Hf Hf Hf Hf Hf O O O O O O O O Hf Hf O O O O O O O O Hf Hf O O Hf O Hf O O Hf O Hf O Hf O O Hf O Hf O Hf Hf O Hf O O Mg Mg Mg Ca O Ca O Mg Mg O O Mg O O O O", "tags": "1110001101110111100011001101110100101100111100011110000000010000010000011221121111111212211212212211222212111121112221121222222221121121221211221111111111111111", "positions_angstrom": [[8.358, 4.663, 13.453], [9.508, 3.859, 12.47], [6.523, 2.704, 9.697], [8.991, 2.382, 6.36], [5.299, 9.043, 7.259], [9.316, 6.219, 5.274], [2.812, 10.145, 12.751], [8.997, 0.898, 11.728], [4.609, 7.704, 7.842], [0.734, 5.232, 10.188], [6.991, 3.998, 10.567], [1.781, 9.956, 9.96], [9.418, 9.768, 7.621], [10.475, 0.199, 11.688], [7.08, 5.364, 9.69], [1.772, 6.536, 10.159], [3.979, 5.28, 9.858], [3.86, 3.095, 8.147], [1.38, 1.75, 6.719], [6.755, 5.609, 5.266], [3.673, 7.297, 11.851], [4.308, 7.758, 9.419], [10.026, 8.776, 5.273], [5.055, 3.831, 6.007], [6.199, 9.213, 14.412], [8.552, 1.116, 10.157], [8.08, 2.36, 7.714], [3.392, 6.81, 10.374], [0.982, 5.278, 14.36], [10.079, 8.71, 9.942], [10.437, 7.407, 7.471], [7.931, 0.004, 12.53], [5.292, 5.45, 5.94], [2.692, 6.386, 6.291], [2.589, 0.737, 9.416], [8.342, 5.941, 8.899], [6.626, 7.054, 12.366], [9.851, 5.631, 9.464], [0.071, 2.704, 6.632], [8.96, 0.892, 5.655], [1.771, 4.09, 9.559], [3.827, 0.756, 12.167], [0.286, 4.583, 11.604], [0.618, 9.404, 10.946], [9.948, 10.167, 6.123], [8.339, 5.241, 7.459], [8.464, 3.611, 5.441], [7.485, 1.583, 9.018], [0.166, 3.924, 13.898], [8.23, 9.657, 18.124], [3.675, 2.037, 13.199], [4.161, 2.634, 6.625], [5.199, 0.071, 7.774], [8.218, 5.172, 5.84], [0.951, 0.298, 6.12], [2.693, 2.35, 5.953], [10.4, 7.28, 5.841], [2.547, 5.174, 7.384], [3.906, 0.121, 8.752], [5.318, 0.184, 12.156], [8.208, 7.57, 8.74], [5.4, 6.366, 7.307], [3.919, 6.022, 5.256], [6.625, 0.3, 8.481], [1.715, 1.569, 8.282], [3.166, 1.497, 10.782], [4.995, 1.237, 6.648], [9.597, 8.398, 8.471], [3.162, 4.442, 8.712], [3.12, 7.67, 7.185], [1.366, 6.71, 5.439], [5.56, 7.965, 15.184], [10.282, 4.139, 16.89], [1.728, 9.576, 22.567], [1.729, 6.078, 22.571], [10.38, 7.891, 16.995], [4.022, 4.157, 18.484], [1.726, 2.576, 22.567], [9.086, 7.915, 18.511], [0.067, 2.577, 18.933], [4.34, 0.842, 18.374], [2.159, 4.613, 18.028], [4.965, 1.442, 16.618], [4.571, 4.566, 13.919], [5.413, 2.654, 18.914], [4.133, 4.328, 20.558], [1.887, 6.149, 13.377], [9.383, 4.334, 20.556], [2.879, 7.827, 22.143], [5.318, 9.61, 18.975], [0.207, 9.554, 18.94], [9.386, 7.826, 20.558], [2.47, 7.407, 17.362], [2.875, 0.826, 22.14], [6.654, 0.829, 20.754], [1.367, 2.756, 17.259], [0.293, 9.576, 21.038], [5.544, 6.078, 21.042], [4.176, 8.036, 18.365], [0.955, 6.055, 17.102], [9.38, 0.833, 20.555], [1.408, 4.328, 20.753], [9.419, 9.58, 22.506], [9.417, 2.581, 22.507], [6.335, 6.486, 15.108], [9.421, 6.078, 22.513], [-0.027, 6.024, 18.886], [2.892, 2.279, 18.444], [2.45, 8.155, 13.349], [8.937, 4.247, 18.382], [6.658, 4.329, 20.752], [8.472, 3.8, 11.129], [3.039, 9.826, 17.871], [1.607, 9.263, 15.008], [4.129, 0.828, 20.557], [6.98, 6.078, 22.57], [4.17, 9.579, 22.515], [0.346, 0.789, 16.902], [9.392, 0.744, 18.445], [8.125, 0.828, 22.139], [5.44, 7.957, 16.824], [4.17, 6.076, 22.511], [8.129, 7.827, 22.142], [1.413, 7.827, 20.751], [2.876, 4.326, 22.141], [6.977, 2.58, 22.568], [6.66, 7.826, 20.753], [5.54, 2.579, 21.041], [6.979, 9.577, 22.568], [1.287, 9.358, 16.98], [10.381, 6.114, 15.215], [5.541, 9.577, 21.042], [2.048, 4.94, 15.565], [8.15, 2.29, 18.117], [0.29, 2.578, 21.038], [7.648, 4.349, 16.701], [8.127, 4.328, 22.141], [1.404, 0.827, 20.751], [4.384, 2.762, 15.071], [0.292, 6.079, 21.042], [7.974, 6.253, 18.337], [6.47, 5.445, 13.291], [4.135, 7.834, 20.56], [4.167, 2.578, 22.51], [3.815, 5.723, 15.268], [6.529, 0.642, 13.794], [6.519, 8.97, 12.369], [3.627, 3.991, 11.96], [9.451, 2.189, 12.649], [1.321, 0.906, 14.074], [2.416, 2.178, 15.624], [9.05, 4.601, 15.314], [6.438, 5.909, 17.109], [0.949, 8.364, 12.089], [6.298, 2.321, 14.714], [6.646, 2.619, 16.855], [4.047, 7.608, 14.651], [4.988, 6.055, 18.754], [5.892, 4.207, 11.722], [4.73, 4.308, 16.566]]}, "run_times": ["melt and quench of 2 cells with the learned potential PET-MAD, 64 runs (160 atoms): 2,763 to 6,867 s each on 4 vCPUs (AMD EPYC).", "r²SCAN relaxation, 128 runs (160 atoms): 96 to 1,149 s each on 16 vCPUs (AMD EPYC, Intel Xeon).", "HSE06 single point, 4 runs (160 atoms): 396 to 776 s each on 16 vCPUs (AMD EPYC, Intel Xeon)."]}